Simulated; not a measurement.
{"formula": "SrNbO2N", "space_group": "Ima2", "property": "piezoelectric response", "method": {"name": "r²SCAN, from the Berry phases and stresses of strained cells, the Born charges and the vibrations at Γ, at 0 K", "program": "dft", "known_error": "In our tests of r²SCAN on three crystals like wurtzite, d₃₃ was 2 to 20% from the measured one, and a soft crystal's coefficients, or those whose electrons' and atoms' parts largely cancel, can be much further off."}, "notes": ["The remaining notes are on the crystal's structure and ground state.", "The gap in r²SCAN is typically 20 to 30% too narrow, by our tests."], "values": {"largest_longitudinal_e_C_per_m2": null, "largest_longitudinal_d_pC_per_N": null, "largest_shear_d_pC_per_N": null, "size_of_hydrostatic_d_pC_per_N": null, "largest_longitudinal_g_mV_m_per_N": null, "largest_thickness_coupling_k2_percent": null, "largest_shear_thickness_coupling_k2_percent": null, "largest_clamped_film_e31f_C_per_m2": null, "largest_harvesting_figure_GPa": null, "e_C_per_m2": null, "d_pC_per_N": null}, "structure": {"cell": {"a": 7.995, "b": 5.768, "c": 5.832}, "sites": [["Sr", "4a", 0, 0, 0], ["Nb", "4b", 0.25, 0.0134, 0.5003], ["O", "4a", 0, 0, 0.4517], ["O", "4b", 0.25, 0.7204, 0.6688], ["N", "4b", 0.25, 0.2218, 0.7397]], "relaxed_in": "r²SCAN", "starting_structure": "a calculated one from the Open Quantum Materials Database"}, "ground_state": {"method": "r²SCAN", "program": "dft", "energy_above_hull_meV_per_atom": 0, "magnetic_order": "none"}, "notes_on_the_results": {"notes": ["No reliable coefficients were found. A vibration at Γ is imaginary, at 83i cm⁻¹, so in r²SCAN the crystal would distort, unless zero-point motion or heat holds it. The response to a strain is given only at a minimum. That vibration's kinetic energy is 70% O, 18% N and 11% Sr. Moving the atoms along the vibration at 83i cm⁻¹ would lower the space group to Cc."]}, "run_times": {"this_property": ["r²SCAN DFPT Γ-point phonons, permittivity and Born charges with their ground state (10 atoms, 5×5×5 k-mesh, further k-points of its own for the field's response): 34 s on 16 vCPUs (AMD EPYC)."]}}